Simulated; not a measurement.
{"formula": "Sr2PdPtSn4", "space_group": "Amm2", "property": "Mössbauer parameters", "of": {"nucleus": "119Sn"}, "method": {"name": "r²SCAN", "program": "dft", "known_error": "In our tests its isomer shifts missed 27 measured ones by 0.12 mm/s on average, and its splittings were typically a quarter off, and too large for tin(II)."}, "notes": ["The parameters are for atoms at rest. Velocities are for the γ ray of 23.87 keV. The splitting has the sign of eQVzz, for the excited level's tabulated quadrupole moment Q of −132 mb (Stone, IAEA, INDC(NDS)-0833, 2021). A site's number counts its element's sites in the structure's order.", "The isomer shift is against CaSnO₃ or SnO₂, from the density at the nucleus by a straight line that is fitted to the measured shifts of 27 sites. How well it ranks similar crystals hasn't been tested.", "Spin–orbit coupling is left out, which can move the gradients at and beside Pt and Sn. In our tests it moved some heavy elements' by next to nothing, and Bi's in Bi₂Se₃ by over half."], "values": {"sites": {"Sn1": {"isomer_shift_mm_per_s": 2.12, "quadrupole_splitting_mm_per_s": -0.9, "Vzz_1e21_V_per_m2": 10.2, "asymmetry": 0.66, "Vzz_axis": "at 82° to its shortest bond (to Pd)"}, "Sn2": {"isomer_shift_mm_per_s": 2.08, "quadrupole_splitting_mm_per_s": -0.99, "Vzz_1e21_V_per_m2": 11.8, "asymmetry": 0.22, "Vzz_axis": "at 82° to its shortest bond (to Pt)"}}, "mean_isomer_shift_mm_per_s": 2.1}, "structure": {"cell": {"a": 7.649, "b": 4.427, "c": 11.971}, "sites": [["Sr", "2a", 0, 0, 0], ["Sr", "2b", 0.5, 0, 0.1229], ["Pd", "2a", 0, 0, 0.2718], ["Pt", "2b", 0.5, 0, 0.8515], ["Sn", "4c", 0.2008, 0, 0.7143], ["Sn", "4c", 0.2989, 0, 0.4061]], "relaxed_in": "r²SCAN", "starting_structure": "a calculated one from the Open Quantum Materials Database"}, "ground_state": {"method": "r²SCAN", "program": "dft", "energy_above_hull_meV_per_atom": 17, "magnetic_order": "none"}, "notes_on_the_results": {"notes": ["By Löwdin's projections, Sn1's valence shell holds 1.41 s and 2.71 p electrons, of which the p orbital along the axis of Vzz holds 0.83 electrons, and the two across it 0.94 each on average; Sn2's valence shell holds 1.41 s and 2.70 p electrons, of which the p orbital along the axis of Vzz holds 0.82 electrons, and the two across it 0.94 each on average. These counts move charge from anions to cations, so they compare only between sites with like neighbours, and to about 0.03 electron. In our tests an imbalance of under 0.2 electron followed the gradient poorly. In a few test crystals an s electron was worth about +3.6 mm/s of shift, and a p electron −0.4."]}, "run_times": {"this_property": ["r²SCAN single point with electric field gradients, 2 runs (8 atoms): 19 s (960 k-points) and 38 s (2,100 k-points) on 16 vCPUs (AMD EPYC).", "r²SCAN single point (8 atoms, 540 k-points): 59 s on 4 vCPUs (AMD EPYC).", "Together these used 19 vCPU-minutes."]}}